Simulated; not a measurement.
{"formula": "Ag3PTe4", "space_group": "Pmn2_1", "property": "electronic permittivity and Born charges", "method": {"name": "HSE06 perturbation theory, with the ions held, on the structure from r²SCAN+rVV10", "program": "dft", "known_error": "In our tests of HSE06 on 19 crystals without moments, the electronic permittivity was typically 2% from the measured one, and at worst 35% too low."}, "notes": ["The structure's stability wasn't tested in HSE06.", "The remaining notes are on the crystal's structure and ground state.", "The ground state's two gaps alone don't show whether spin–orbit coupling has inverted the bands.", "r²SCAN+rVV10 puts Cu's and Ag's filled d levels too high, so such a compound's gap is typically 0.6 to 1.1 eV too narrow, and can close.", "With spin–orbit coupling a gap in r²SCAN+rVV10 is usually too narrow, unless the bands are inverted, so it needn't be nearer the real one than the gap without."], "caution": "Some of these results are doubtful; see the notes after them.", "values": {"electronic_permittivity": null, "refractive_index": null, "principal_refractive_indices": null, "birefringence": null, "reflectance_below_the_gap": null, "electronic_polarisability_Å3_per_formula_unit": null, "electronic_permittivity_tensor": null, "born_charges_e": null}, "structure": {"cell": {"a": 8.651, "b": 7.583, "c": 7.243}, "sites": [["Ag", "2a", 0, 0.1494, 0], ["Ag", "4b", 0.2335, 0.3052, 0.4507], ["P", "2a", 0, 0.819, 0.4723], ["Te", "2a", 0, 0.1173, 0.6102], ["Te", "2a", 0, 0.8065, 0.1286], ["Te", "4b", 0.2344, 0.6547, 0.5783]], "relaxed_in": "r²SCAN+rVV10", "starting_structure": "a calculated one from the Open Quantum Materials Database"}, "ground_state": {"method": "r²SCAN+rVV10", "program": "dft", "energy_above_hull_meV_per_atom": 83, "magnetic_order": "none"}, "notes_on_the_results": {"notes": ["The numbers that follow are only as calculated, and are too unsure to count as results. The response to a field didn't converge with the k-points of our usual mesh, and no finer one was run.", "Electronic permittivity ε∞, with the ions held: 9.61 along a, 9.39 along b and 9.33 along c, with a mean of 9.45. Well below the gap and above the vibrations, the mean gives a refractive index of 3.074, and the birefringence is 0.045.", "Born charges in e, as means over directions: Ag1 +1.13, Ag2 +1.01, P +1.17 (principal values +0.81, +1.24 and +1.45), Te1 −0.97 (principal values −1.50, −0.90 and −0.52), Te2 −1.12 (principal values −1.47, −1.23 and −0.65), Te3 −1.12 (principal values −1.62, −1.09 and −0.63).", "Where the gap without exact exchange is narrow or closed, as it is here, HSE06's electronic permittivity can be far off.", "Spin–orbit coupling more than halves the gap in r²SCAN+rVV10, so these values, which leave it out, may be far off."]}, "run_times": {"this_property": ["HSE06 single point (16 atoms, 3×3×3 k-mesh): 28 s on 16 vCPUs (AMD EPYC).", "HSE06 DFPT permittivity and Born charges with their ground state (16 atoms, 3×3×3 k-mesh): 18 min on 32 vCPUs (AMD EPYC).", "Together these used 9.8 vCPU-hours."]}}